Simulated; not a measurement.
{"formula": "Sn6SbSe3S2", "space_group": "C2/m", "property": "Mössbauer parameters", "of": {"nucleus": "119Sn"}, "method": {"name": "r²SCAN+rVV10", "program": "dft", "known_error": "In our tests its isomer shifts missed 27 measured ones by 0.12 mm/s on average, and its splittings were typically a quarter off, and too large for tin(II)."}, "notes": ["The parameters are for atoms at rest. Velocities are for the γ ray of 23.87 keV. The splitting has the sign of eQVzz, for the excited level's tabulated quadrupole moment Q of −132 mb (Stone, IAEA, INDC(NDS)-0833, 2021). A site's number counts its element's sites in the structure's order.", "The isomer shift is against CaSnO₃ or SnO₂, from the density at the nucleus by a straight line that is fitted to the measured shifts of 27 sites. How well it ranks similar crystals hasn't been tested.", "Spin–orbit coupling is left out, which can move the gradients at and beside Sn and Sb. In our tests it moved some heavy elements' by next to nothing, and Bi's in Bi₂Se₃ by over half."], "structure": {"cell": {"a": 7.194, "b": 12.756, "c": 7.268, "beta": 109.3}, "sites": [["Sn", "4i", 0.2516, 0, 0.7417], ["Sn", "8j", 0.2476, 0.3289, 0.7603], ["Sb", "2a", 0, 0, 0], ["Se", "2d", 0, 0.5, 0.5], ["Se", "4h", 0, 0.1554, 0.5], ["S", "4g", 0, 0.3249, 0]], "relaxed_in": "r²SCAN+rVV10", "starting_structure": "a calculated one from the Alexandria database"}, "values": {"sites": {"Sn1": {"isomer_shift_mm_per_s": 3.27, "quadrupole_splitting_mm_per_s": 0.95, "Vzz_1e21_V_per_m2": -11.4, "asymmetry": 0.18, "Vzz_axis": "along its bonds to Sb and Se"}, "Sn2": {"isomer_shift_mm_per_s": 3.52, "quadrupole_splitting_mm_per_s": 0.93, "Vzz_1e21_V_per_m2": -11.2, "asymmetry": 0.1, "Vzz_axis": "along its bonds to Sb and Se"}}, "mean_isomer_shift_mm_per_s": 3.44}, "ground_state": {"method": "r²SCAN+rVV10", "program": "dft", "energy_above_hull_meV_per_atom": 87, "magnetic_order": "none"}, "notes_on_the_results": {"notes": ["By Löwdin's projections, Sn1's valence shell holds 1.78 s and 1.88 p electrons, of which the p orbital along the axis of Vzz holds 0.70 electrons, and the two across it 0.59 each on average; Sn2's valence shell holds 1.84 s and 1.81 p electrons, of which the p orbital along the axis of Vzz holds 0.69 electrons, and the two across it 0.56 each on average. These counts move charge from anions to cations, so they compare only between sites with like neighbours, and to about 0.03 electron. In our tests an imbalance of under 0.2 electron followed the gradient poorly. In a few test crystals an s electron was worth about +3.6 mm/s of shift, and a p electron −0.4."]}, "run_times": {"this_property": ["r²SCAN+rVV10 single point with electric field gradients, 2 runs (12 atoms): 20 s (288 k-points) and 25 s (600 k-points) on 16 vCPUs (AMD EPYC).", "r²SCAN+rVV10 single point (12 atoms, 288 k-points): 24 s on 16 vCPUs (AMD EPYC).", "Together these used 18 vCPU-minutes."]}}